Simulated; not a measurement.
{"formula": "ZnMnRuO6", "space_group": "P4_2nm", "property": "piezoelectric response", "method": {"name": "PBEsol+U (U = 3.9 eV on Mn and 3.5 eV on Ru), from the Berry phases and stresses of strained cells, the Born charges and the vibrations at Γ, at 0 K, in its magnetic order", "program": "dft", "known_error": "In our tests of r²SCAN on three crystals like wurtzite, d₃₃ was 2 to 20% from the measured one, and a soft crystal's coefficients, or those whose electrons' and atoms' parts largely cancel, can be much further off; none of those tests was on a magnet or was in PBEsol+U."}, "notes": ["The coefficients are the independent ones of one domain, in Voigt's notation, with x along a and y in the plane of a and b. e is for a held strain, and d for a free crystal. Both change sign in the inverted crystal.", "The remaining notes are on the crystal's structure and ground state.", "r²SCAN+U can choose the wrong magnetic order, or give one to a crystal that really has none."], "caution": "Some of these results are doubtful; see the notes after them.", "values": {"largest_longitudinal_e_C_per_m2": null, "largest_longitudinal_d_pC_per_N": null, "largest_shear_d_pC_per_N": null, "size_of_hydrostatic_d_pC_per_N": null, "largest_longitudinal_g_mV_m_per_N": null, "largest_thickness_coupling_k2_percent": null, "largest_shear_thickness_coupling_k2_percent": null, "largest_clamped_film_e31f_C_per_m2": null, "largest_harvesting_figure_GPa": null, "e_C_per_m2": null, "d_pC_per_N": null}, "structure": {"cell": {"a": 4.513, "c": 8.928}, "sites": [["Zn", "2a", 0, 0, 0], ["Mn", "2a", 0, 0, 0.3342], ["Ru", "2a", 0, 0, 0.6697], ["O", "4c", 0.1863, 0.1863, 0.4986], ["O", "4c", 0.2074, 0.2074, 0.8232], ["O", "4c", 0.2037, 0.2037, 0.1744]], "relaxed_in": "r²SCAN+U (U = 1.7 eV on Mn)", "starting_structure": "a calculated one from the Alexandria database"}, "ground_state": {"method": "r²SCAN+U", "program": "dft", "energy_above_hull_meV_per_atom": 73, "magnetic_order": "antiferromagnetic"}, "notes_on_the_results": {"notes": ["In r²SCAN+U the gap is under 0.3 eV, so the crystal was relaxed again in PBEsol+U, with a U of 3.9 eV on Mn and 3.5 eV on Ru. These results are for that crystal, and the structure that is given is the one from which it began. The new cell is 0.2% smaller, and its gap on the k-mesh is 0.17 eV. Part of any difference from a crystal whose values are in another functional is then the functional's.", "The numbers that follow are only as calculated, and are too unsure to count as results. In PBEsol+U the least direct gap is only 0.21 eV, under our limit of 0.3 eV, below which the response to a field may not be converged.", "Piezoelectric stress coefficients, with x along a and y in the plane of a and b: e₁₅ = 0.23, e₃₁ = 0.09 and e₃₃ = 0.49 C/m². Strain coefficients, for a free crystal, as calculated but too unsure to count: d₁₅ = 2.7, d₃₁ = −0.3 and d₃₃ = 1.6 pC/N.", "Elastic constants, with the atoms free and no field: C₁₁ = 221, C₁₂ = 193, C₁₃ = 144, C₃₃ = 365, C₄₄ = 85.8 and C₆₆ = 165 GPa.", "The longitudinal e is largest in size along c, at +0.49 C/m². Of that, +0.31 comes from the electrons with the atoms held, and +0.18 from the atoms' shifts, to which the vibration at 732 cm⁻¹ (100% O, by kinetic energy) gives +0.16.", "A plate's most nearly longitudinal thickness vibration has a coupling k² of up to 0.2%, with the plate's normal along c. Along it, the static permittivity with the cell held is 34.9, and the stiffness against stretching is 365 GPa. A shear thickness vibration's k² is up to 0.2%, with the normal along any direction normal to c. Its motion is along (x, y, z) = (0.00, 0.00, 1.00) if the normal lies along x, with an e of 0.23 C/m² in size and a stiffness at zero field of 85.8 GPa. The static permittivity along that normal is 38.6.", "In a film that its substrate holds in the plane, the transverse coefficient e₃₁,f, which is the charge on its faces for a stretch in the plane, is up to 0.15 C/m² in size, with the film's normal along (x, y, z) = (0.75, 0.00, 0.67). With that normal, e₃₁,f is −0.15 C/m² for a stretch along (x, y, z) = (−0.67, 0.00, 0.75), against −0.07 for one across that. Of the −0.15, +0.37 comes from the electrons with the atoms held, and −0.52 from the atoms' shifts. The harvesting figure e₃₁,f²/ε is up to 0.07 GPa, with the normal along (x, y, z) = (0.74, 0.00, 0.68), where the film's relative permittivity is 37.0.", "In size, the largest longitudinal d is 1.6 pC/N, along c. The largest voltage coefficient g of a plate with electrodes on its faces, which is d over the free crystal's permittivity, both along its normal, is 5.1 mV m/N, along c. The largest shear coefficient of any cut is 2.7 pC/N in size, with the field along any direction normal to c, and the shear in a plane that contains the field. The hydrostatic coefficient, which is the polarisation that an equal pressure on all sides gives, is 0.9 pC/N in size. For a field along the polar axis, in whichever sense gives the larger result, the least of the three principal strain coefficients is −0.3 pC/N. That is no further from zero than its error of 0.8 pC/N, so its sign isn't settled.", "The remaining notes are on the crystal's structure and ground state.", "The crystal has moments on Ru, which has no U, and in our tests on such compounds so narrow a gap in r²SCAN+U was typically a seventh of HSE06's.", "The ground state leaves out spin–orbit coupling, which is strong on Ru, and can change or remove the moments, and with them the order and any gap."]}, "run_times": {"this_property": ["PBEsol+U single point, 6 runs (36 atoms, 32 k-points, spin-polarised): 18 to 32 s each on 4 vCPUs (Intel Xeon), summing to 2.5 min.", "PBEsol+U single point, 2 runs (36 atoms, spin-polarised): 30 s (128 k-points) and 34 s (147 k-points) on 16 vCPUs (Intel Xeon).", "PBEsol+U search for the lowest filling of the orbitals (36 atoms, 9 k-points, spin-polarised, light settings): 40 s on 4 vCPUs (Intel Xeon).", "PBEsol+U relaxation (36 atoms, 75 k-points, spin-polarised, 5 steps): 48 s on 16 vCPUs (Intel Xeon).", "PBEsol+U single point with band energies, 2 runs (36 atoms, 147 k-points, spin-polarised): 33 s (bands at 17 k-points) and 61 s (bands at 39 k-points) on 16 vCPUs (Intel Xeon).", "PBEsol+U DFPT Γ-point phonons, permittivity and Born charges with their ground state (36 atoms, 147 k-points, 320-point k-mesh for the field's response in a reduced basis, spin-polarised): 2.8 h on 32 vCPUs (Intel Xeon).", "PBEsol+U DFPT permittivity and Born charges with their ground state (36 atoms, 512 k-points, further k-points of its own for the field's response, spin-polarised): 12 min on 16 vCPUs (Intel Xeon).", "PBEsol+U single point with Berry-phase polarisation, 5 runs (36 atoms, 7×7×7 k-mesh, spin-polarised): 58 s to 2.9 min each on 16 vCPUs (Intel Xeon), summing to 8.6 min.", "Together these used 95 vCPU-hours."]}}